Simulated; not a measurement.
{"formula": "GaSb", "space_group": "P4_2/mnm", "property": "large polarons", "method": {"name": "r²SCAN+rVV10, by Fröhlich's model and Feynman's solution of it, from the band masses, the Born charges and the vibrations at Γ, with the response to a field in r²SCAN", "program": "dft", "known_error": "In our tests on six simple semiconductors and halides, the electrons' coupling lay within 20% of the value that follows from measurements in five (listed by Devreese, arXiv:cond-mat/0004497) and was half of it in CuCl (whose measured phonon we took from memory), and holes, edges of d or f bands and compounds of Pb, Bi or Po weren't tested."}, "notes": ["Spin–orbit coupling is left out. Where an edge is made of the levels of Sb, other than s levels, it can change that carrier's mass severalfold, and the other values change with the mass.", "Masses are in electron masses, at the polar phonons' energy from each band edge, and α is the Fröhlich coupling. The model leaves out short-range forces, which can trap a carrier whatever its α.", "The remaining notes are on the crystal's structure and ground state.", "With spin–orbit coupling a gap in r²SCAN+rVV10 is usually too narrow, so it needn't be nearer the real one than the gap without."], "caution": "Some of these results are doubtful; see the notes after them.", "structure": {"cell": {"a": 7.459, "c": 4.32}, "sites": [["Ga", "4f", 0.1751, 0.1751, 0], ["Sb", "4g", 0.1829, 0.8171, 0]], "relaxed_in": "r²SCAN+rVV10", "starting_structure": "a calculated one from the Alexandria database"}, "values": {"electron_frohlich_coupling": null, "electron_polaron_binding_meV": null, "electron_polaron_mass_m_e": null, "hole_frohlich_coupling": null, "hole_polaron_binding_meV": null, "hole_polaron_mass_m_e": null, "mean_longitudinal_polar_phonon_meV": null}, "ground_state": {"method": "r²SCAN+rVV10", "program": "dft", "energy_above_hull_meV_per_atom": 92, "magnetic_order": "none"}, "notes_on_the_results": {"notes": ["A vibration at Γ is too near zero to tell whether the crystal would distort. It lies at 13i cm⁻¹, and its kinetic energy is 65% Sb and 35% Ga.", "ε∞ is 13.50. What follows is for the undistorted crystal, and leaves out any vibration that stays imaginary with the long wave's own field. By the others, 1/ε∞ − 1/ε₀, as a mean over directions, is 0.00528. The longitudinal polar modes that screen most lie at about 29 meV. Of all this, only ε∞ counts as a value.", "Electrons, at A: the conductivity mass is 0.18, and α uses ⟨√m⟩² = 0.19, over 2 bands. Summed over the polar modes, α is 0.05, and with a mean phonon of 29 meV the length √(ħ/2mω) is 26.3 Å. The polaron is bound by 1.4 meV, and its mass is 0.19. None of these numbers for the electrons counts as a value, since the crystal may distort.", "Holes, at Γ: the conductivity mass is 0.35, and α uses ⟨√m⟩² = 0.33, over 2 bands. Summed over the polar modes, α is 0.07, and with a mean phonon of 29 meV the length √(ħ/2mω) is 20.1 Å. The polaron is bound by 1.9 meV, and its mass is 0.35. With the band's anisotropy, the coupling is taken to add to the polaron's mass as α = 0.09 would in a round band. By direction and band, the masses run from about 0.030 to 1.3 or more, so one mass stands for them only roughly. None of these numbers for the holes counts as a value, since the crystal may distort.", "With so narrow a calculated gap, ε∞ and a light band's mass can be far off, and the polarons' values with them.", "The remaining notes are on the crystal's structure and ground state.", "The crystal lies 92 meV per atom above another structure of this formula, one from the Materials Project in space group F-43m.", "In r²SCAN+rVV10, a gap as narrow as this crystal's is often half the real one, or less."]}, "run_times": {"this_property": ["r²SCAN+rVV10 finite-difference Γ-point phonons with their ground state (8 atoms, 160 k-points): 50 s on 16 vCPUs (Intel Xeon).", "r²SCAN DFPT permittivity and Born charges with their ground state (8 atoms, 160 k-points, further k-points of its own for the field's response): 37 s on 16 vCPUs (AMD EPYC).", "r²SCAN+rVV10 single point with band energies, 3 runs (8 atoms, 90 k-points): from 14 s (bands at 1 k-point) to 26 s (bands at 49 k-points) on 4 vCPUs (Intel Xeon), summing to 65 s.", "Together these used 28 vCPU-minutes."]}}